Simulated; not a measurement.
{"material": "amorphous SiO₂/largely crystalline HfO₂ with an oxide layer of Tl, at 10.9×10¹⁴ cations/cm²", "family": "thinner and thicker dipole layers between amorphous silica and largely crystalline hafnia", "design": {"dopant": "Tl", "codopant": null, "share": 50, "cations": 12}, "added_cations_1e14_per_cm2": {"Tl": 10.88}, "method": "Learned potentials made this structure. NEP89 quenched the two films, and PET-MAD relaxed them, and then, with every mass set to 25 u, melted the middle of the stack at 5000 K, held it at 3200 K for 4.5 ps, cooled it to 1400 K in 9 ps and then to 100 K, and relaxed it. r²SCAN at 500 eV (PAW, Γ point, dipole correction) then relaxed it for up to 12 steps, towards 0.12 eV/Å. Atoms tagged 0 stayed where the potentials put them, and those tagged 2 moved as one body. The undoped stacks' and crystalline oxides' values were calculated beforehand in the DFT code, with the same PAW files. A threshold shift is the vacuum step of a blank, which is the same stack with a layer of HfO₂, less this stack's. The blank's layer has as many cations as this one. What HSE06 adds to the blank is taken from a blank with eight. No cell was tested for whether bonds still join the silica to the hafnia.", "check_against_measurements": "At this dose the method failed its check. With La, Al and Y, mean shifts from the blank were 0.37 V off, where predicting no shift gives 0.29, though the three came out in the measured order. From the stack with no layer, which wasn't the check's zero, they were 0.20 V off. The measured values were interpolated or scaled from other doses, and the other elements and quantities are unchecked at this one. No measured shift was compared for Tl.", "limits": "There is no silicon channel, gate metal or fixed charge, and the layer was put at the interface by hand. The potentials have no explicit long-range electrostatics. PET-MAD's energies favour large dipoles more than r²SCAN's do, so it probably exaggerates differences between layers. The slab's free faces can set its gap. The melt's height is fixed by an assumed volume for each oxide, which the added thickness mostly repeats.", "note": "This is one small glass. Its step scatters from glass to glass by 0.6 to 1.2 V, depending on the layer, so only the mean of many is a prediction. A state's shares are as the DFT code divides it among the atoms, and another division would give other shares.", "zero_of_the_shifts": "The blank only adds HfO₂ to HfO₂, which should shift nothing, yet its vacuum step lies 0.41 ± 0.05 V from that of the stack with no layer, for an unknown cause. So the zero of these shifts is unsure by about that much, and those from the blank were mostly more negative than the measured ones.", "threshold_shift_of_all_cells_V": {"mean": -1.462, "standard_error": 0.076, "cells": 119, "mean_from_the_stack_with_no_layer": -1.042}, "r2SCAN": {"vacuum_step_hafnia_less_silica_eV": 0.221, "slab_gap_eV": 2.567, "highest_filled_state_shares": {"Si": 0.0, "O": 0.56, "Hf": 0.04, "Tl": 0.39}, "lowest_empty_state_shares": {"Si": 0.01, "O": 0.28, "Hf": 0.04, "Tl": 0.67}, "threshold_shift_V": -1.569, "largest_force_left_eV_per_angstrom": 0.095, "dopants": {"Tl": {"effective_coordination_number": 3.14, "oxygen_bond_angstrom": 2.571, "share_of_its_oxygens_on_Si": 0.37, "share_of_its_oxygens_on_Hf": 0.74}}, "Si_O_Si_bridges": 44, "oxygens_on_one_Si": 8, "O_O_bonds": 0}, "structure_from_the_learned_potentials": {"cell_angstrom": [10.5, 10.5, 30.0], "elements": "Si O Si Si Si O O O O Si O O Si O O O O O Si O O Si O O Si Si O Si O Si O O O O Si O O Si O Si O O O Si Si O Si Si Si O Si O O O Si O O O O O O O O Si O O O O O Si O O O Hf Hf Hf Hf Hf Hf O Hf O Hf O O O O O Hf Hf O O O O Hf O O O Hf O O O O O Hf O O O O Hf Hf Hf Hf O O O O O O O O Hf O Hf O O O Hf O O O O Hf O O O O Hf O Hf O O Hf O O Tl Tl Tl Tl Tl Tl O O Tl Tl Tl O O Tl Tl Tl O", "tags": "111101100011101111100011001001100010010001111001001111000110010000110111121221211111212122211222211112121211212212112211112112211122112222221222111111111111111111", "positions_angstrom": [[0.514, 7.393, 10.957], [7.707, 0.015, 11.835], [4.312, 7.126, 13.938], [2.731, 7.977, 9.105], [8.864, 7.868, 6.177], [9.53, 0.301, 13.733], [1.989, 7.896, 10.541], [5.533, 2.681, 6.514], [7.373, 4.471, 5.874], [2.384, 2.802, 8.73], [2.751, 7.775, 13.848], [9.199, 3.756, 10.123], [4.536, 4.998, 11.692], [10.433, 10.126, 8.405], [3.493, 9.413, 9.231], [8.331, 0.844, 9.526], [9.774, 7.812, 10.012], [3.343, 1.648, 9.532], [8.33, 7.581, 9.268], [9.747, 3.645, 5.226], [7.304, 3.575, 8.319], [9.928, 2.061, 5.606], [2.936, 4.587, 11.694], [0.629, 5.78, 10.988], [4.35, 5.27, 8.634], [6.373, 3.944, 7.025], [0.383, 7.912, 12.504], [0.784, 9.171, 7.393], [3.167, 4.187, 8.515], [1.423, 4.901, 12.11], [0.557, 3.547, 12.139], [6.188, 0.344, 5.496], [8.029, 0.079, 7.341], [1.421, 7.861, 8.079], [10.412, 2.892, 10.795], [2.064, 2.247, 7.267], [4.922, 0.519, 7.848], [7.258, 10.339, 10.287], [10.311, 8.581, 6.256], [8.949, 4.845, 6.007], [3.718, 6.763, 8.714], [0.376, 7.647, 15.076], [4.618, 6.438, 12.462], [8.506, 4.547, 8.888], [4.297, 0.333, 9.283], [1.906, 10.106, 6.71], [2.13, 1.106, 6.133], [8.768, 1.085, 12.571], [5.07, 1.144, 6.348], [5.334, 5.141, 7.366], [1.224, 7.269, 13.77], [1.265, 5.648, 13.547], [5.647, 0.255, 10.242], [7.979, 5.988, 9.496], [7.746, 10.481, 5.735], [3.649, 1.097, 5.55], [9.071, 6.394, 5.502], [5.014, 5.092, 10.112], [5.454, 3.912, 12.404], [9.815, 1.931, 7.235], [0.899, 1.515, 5.135], [5.31, 8.345, 14.23], [9.45, 4.824, 7.564], [9.256, 0.728, 8.174], [8.181, 7.773, 7.662], [7.981, 8.925, 5.296], [1.042, 2.833, 9.632], [7.865, 2.321, 13.06], [8.751, 1.072, 5.018], [0.249, 8.652, 16.375], [7.371, 8.751, 9.883], [9.902, 1.498, 11.411], [5.21, 8.989, 20.874], [7.088, 9.15, 24.553], [0.185, 0.914, 17.39], [8.838, 6.566, 23.454], [5.335, 1.314, 23.451], [3.584, 4.997, 20.81], [5.335, 6.564, 23.455], [5.267, 3.864, 21.159], [6.872, 5.138, 20.781], [9.178, 0.12, 18.701], [8.641, 2.004, 19.443], [5.195, 1.135, 21.35], [1.834, 10.445, 24.922], [9.057, 1.088, 21.217], [0.09, 5.158, 22.974], [1.83, 6.334, 21.323], [0.087, 9.153, 24.553], [1.835, 6.564, 23.458], [0.083, 10.407, 22.969], [1.869, 1.14, 21.317], [7.266, 3.419, 19.736], [3.584, 10.402, 22.967], [0.087, 3.901, 24.555], [7.087, 2.428, 23.163], [1.834, 2.751, 24.979], [1.953, 3.794, 21.033], [7.49, 10.016, 17.584], [3.378, 8.82, 19.109], [8.814, 5.783, 21.16], [8.838, 8.002, 24.98], [4.359, 6.054, 15.155], [5.335, 10.443, 24.924], [5.056, 7.636, 19.436], [0.087, 7.683, 23.163], [0.91, 10.125, 16.029], [1.932, 9.081, 21.145], [8.834, 10.444, 24.928], [3.612, 10.178, 20.765], [8.837, 1.315, 23.453], [3.587, 9.151, 24.552], [0.223, 10.211, 20.823], [1.836, 8.004, 24.982], [5.242, 6.404, 21.309], [6.746, 1.089, 18.779], [7.088, 10.401, 22.968], [3.585, 7.677, 23.166], [6.144, 8.6, 17.937], [3.718, 3.555, 19.18], [9.159, 2.233, 17.335], [5.347, 2.305, 19.822], [0.086, 2.435, 23.16], [2.012, 2.339, 19.598], [10.316, 3.175, 19.752], [7.087, 7.677, 23.164], [8.833, 5.193, 24.925], [1.697, 7.657, 19.599], [6.414, 6.086, 19.094], [1.048, 7.964, 17.583], [5.336, 2.751, 24.978], [3.582, 5.15, 22.972], [0.218, 4.921, 20.834], [0.586, 5.841, 19.153], [7.084, 5.151, 22.97], [3.585, 2.428, 23.164], [5.334, 5.192, 24.927], [3.585, 3.899, 24.555], [8.838, 2.752, 24.981], [1.833, 1.316, 23.45], [3.71, 1.108, 19.254], [5.336, 8.002, 24.978], [7.086, 3.899, 24.553], [1.836, 5.194, 24.934], [3.46, 6.318, 19.24], [4.452, 9.733, 15.927], [3.75, 2.334, 16.647], [10.2, 4.515, 17.043], [7.285, 2.54, 15.645], [2.684, 5.588, 16.824], [7.699, 4.714, 12.745], [10.332, 8.431, 20.08], [1.497, 2.439, 17.499], [7.518, 9.274, 20.973], [6.575, 6.229, 16.277], [8.925, 7.098, 18.657], [1.063, 0.499, 19.112], [6.855, 0.233, 15.921], [1.355, 0.313, 13.483], [7.978, 8.701, 14.07], [5.321, 1.594, 12.902], [9.163, 8.999, 16.622]]}, "structure_after_r2SCAN": {"cell_angstrom": [10.5, 10.5, 30.0], "elements": "Si O Si Si Si O O O O Si O O Si O O O O O Si O O Si O O Si Si O Si O Si O O O O Si O O Si O Si O O O Si Si O Si Si Si O Si O O O Si O O O O O O O O Si O O O O O Si O O O Hf Hf Hf Hf Hf Hf O Hf O Hf O O O O O Hf Hf O O O O Hf O O O Hf O O O O O Hf O O O O Hf Hf Hf Hf O O O O O O O O Hf O Hf O O O Hf O O O O Hf O O O O Hf O Hf O O Hf O O Tl Tl Tl Tl Tl Tl O O Tl Tl Tl O O Tl Tl Tl O", "tags": "111101100011101111100011001001100010010001111001001111000110010000110111121221211111212122211222211112121211212212112211112112211122112222221222111111111111111111", "positions_angstrom": [[0.518, 7.352, 10.878], [7.756, 0.009, 11.839], [4.302, 7.511, 13.684], [2.741, 7.987, 9.102], [8.864, 7.868, 6.177], [9.59, 0.322, 13.728], [1.976, 7.945, 10.522], [5.533, 2.681, 6.514], [7.373, 4.471, 5.874], [2.384, 2.802, 8.73], [2.672, 7.979, 13.604], [9.214, 3.766, 10.116], [4.593, 5.085, 11.679], [10.433, 10.126, 8.405], [3.515, 9.416, 9.217], [8.328, 0.846, 9.518], [9.793, 7.754, 9.919], [3.347, 1.648, 9.524], [8.315, 7.566, 9.261], [9.747, 3.645, 5.226], [7.304, 3.575, 8.319], [9.928, 2.061, 5.606], [3.034, 4.52, 11.656], [0.758, 5.749, 10.863], [4.35, 5.27, 8.634], [6.373, 3.944, 7.025], [0.269, 7.831, 12.407], [0.784, 9.171, 7.393], [3.167, 4.187, 8.515], [1.522, 4.892, 12.026], [0.608, 3.568, 12.104], [6.188, 0.344, 5.496], [8.029, 0.079, 7.341], [1.421, 7.861, 8.079], [10.428, 2.9, 10.786], [2.064, 2.247, 7.267], [4.922, 0.519, 7.848], [7.273, 10.335, 10.306], [10.311, 8.581, 6.256], [8.949, 4.845, 6.007], [3.718, 6.763, 8.714], [0.405, 7.572, 14.968], [4.544, 6.575, 12.328], [8.504, 4.548, 8.894], [4.313, 0.337, 9.292], [1.906, 10.106, 6.71], [2.13, 1.106, 6.133], [8.831, 1.086, 12.557], [5.07, 1.144, 6.348], [5.334, 5.141, 7.366], [1.225, 7.293, 13.625], [1.407, 5.681, 13.436], [5.668, 0.262, 10.237], [7.948, 5.979, 9.485], [7.746, 10.481, 5.735], [3.649, 1.097, 5.55], [9.071, 6.394, 5.502], [5.052, 5.096, 10.087], [5.555, 4.103, 12.469], [9.815, 1.931, 7.235], [0.899, 1.515, 5.135], [5.177, 8.84, 13.685], [9.45, 4.824, 7.564], [9.256, 0.728, 8.174], [8.181, 7.773, 7.662], [7.981, 8.925, 5.296], [1.038, 2.843, 9.605], [7.932, 2.346, 12.983], [8.751, 1.072, 5.018], [0.528, 8.557, 16.261], [7.39, 8.746, 9.894], [9.946, 1.491, 11.371], [5.294, 8.778, 20.797], [7.147, 8.924, 24.439], [0.181, 0.583, 17.317], [8.897, 6.34, 23.34], [5.395, 1.088, 23.338], [3.64, 4.776, 20.686], [5.395, 6.337, 23.341], [5.312, 3.656, 21.031], [6.941, 4.931, 20.67], [9.237, -0.08, 18.807], [8.71, 1.832, 19.415], [5.259, 0.92, 21.234], [1.894, 10.218, 24.809], [9.113, 0.915, 21.163], [0.15, 4.931, 22.861], [1.899, 6.114, 21.193], [0.146, 8.926, 24.44], [1.895, 6.338, 23.345], [0.142, 10.18, 22.856], [1.909, 0.91, 21.193], [7.312, 3.22, 19.639], [3.644, 10.175, 22.854], [0.146, 3.674, 24.442], [7.147, 2.201, 23.05], [1.893, 2.524, 24.865], [2.012, 3.576, 20.895], [7.592, 9.878, 17.584], [3.492, 8.62, 19.006], [8.883, 5.578, 21.01], [8.897, 7.775, 24.867], [4.463, 6.688, 15.08], [5.395, 10.216, 24.81], [5.153, 7.437, 19.357], [0.147, 7.456, 23.05], [1.266, 9.988, 15.92], [1.988, 8.862, 21.019], [8.894, 10.217, 24.814], [3.677, 9.969, 20.674], [8.897, 1.088, 23.339], [3.646, 8.924, 24.438], [0.252, 9.982, 20.697], [1.896, 7.778, 24.868], [5.311, 6.189, 21.182], [6.8, 0.893, 18.681], [7.148, 10.174, 22.854], [3.645, 7.45, 23.052], [6.287, 8.414, 17.856], [3.766, 3.341, 19.027], [9.174, 1.913, 17.277], [5.394, 2.096, 19.718], [0.145, 2.208, 23.047], [2.064, 2.105, 19.48], [10.366, 2.993, 19.628], [7.147, 7.451, 23.051], [8.893, 4.966, 24.811], [1.814, 7.448, 19.497], [6.52, 5.892, 18.972], [1.302, 7.734, 17.399], [5.396, 2.524, 24.864], [3.642, 4.923, 22.858], [0.289, 4.726, 20.714], [0.665, 5.632, 19.008], [7.143, 4.925, 22.856], [3.645, 2.201, 23.05], [5.394, 4.966, 24.814], [3.644, 3.673, 24.441], [8.897, 2.525, 24.867], [1.893, 1.09, 23.336], [3.764, 0.895, 19.163], [5.396, 7.775, 24.865], [7.146, 3.672, 24.439], [1.896, 4.967, 24.821], [3.564, 6.112, 19.111], [4.457, 9.562, 16.044], [3.688, 2.353, 16.581], [10.427, 4.177, 16.943], [7.355, 2.361, 15.676], [2.833, 5.675, 16.574], [7.824, 4.751, 12.859], [10.436, 8.196, 19.882], [1.496, 2.211, 17.395], [7.606, 9.004, 20.922], [6.647, 6.065, 16.315], [9.084, 6.896, 18.462], [1.142, 0.251, 18.992], [7.018, 0.028, 15.861], [1.458, 0.384, 13.48], [7.747, 8.772, 14.102], [5.39, 1.7, 12.916], [9.554, 9.166, 16.668]]}, "run_times": ["melt and quench of 2 cells with the learned potential PET-MAD, 64 runs (162 atoms): 2,665 to 5,609 s each on 4 vCPUs (AMD EPYC, Intel Xeon).", "r²SCAN relaxation, 119 runs (162 atoms): 107 to 829 s each on 16 vCPUs (AMD EPYC, Intel Xeon).", "HSE06 single point, 4 runs (162 atoms): 426 to 900 s each on 16 vCPUs (AMD EPYC, Intel Xeon)."]}